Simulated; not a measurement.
{"formula": "Pd2In3", "space_group": "P-3m1", "property": "relaxed structure and ground state", "method": {"name": "PBEsol", "program": "dft", "in_general": "The crystal is relaxed with density functional theory in a plane-wave PAW code, using PBEsol, a GGA functional, with spin. DFT starts from a learned potential's guess (PET-MAD or PET-OMat) where that lies near the starting structure, and from the starting structure too where the guess goes far. A few collinear magnetic orders are tried wherever a moment survives, and the relaxation keeps the starting symmetry unless such an order lowers it. All this is at 0 K, for perfectly ordered crystals, without zero-point energy, spin–orbit coupling, a Hubbard U or long-range dispersion forces."}, "values": {"volume_Å3_per_atom": 19.59, "density_g_per_cm3": 9.45, "formation_energy_eV_per_atom": -0.502, "band_gap_eV": 0.0, "magnetic_order": "none"}, "structure": {"cell": {"a": 4.535, "c": 5.501}, "sites": [["Pd", "2d", "1/3", "2/3", 0.1473], ["In", "1a", 0, 0, 0], ["In", "2d", "1/3", "2/3", 0.6434]], "relaxed_in": "PBEsol", "starting_structure": "a calculated one from the Materials Project", "before_relaxation": {"space_group": "P-3m1", "cell": {"a": 4.561, "c": 5.564}, "sites": [["Pd", "2d", "1/3", "2/3", 0.15], ["In", "1a", 0, 0, 0], ["In", "2d", "1/3", "2/3", 0.6449]]}}, "notes_on_the_results": {"notes": ["Relaxed Pd₂In₃: space group P-3m1, 5 atoms in the primitive cell, 19.59 Å³ per atom, 9.45 g/cm³", "Neighbours: Pd has 8 In at 2.73 to 2.86 Å and 3 Pd at 3.08 Å. In1 has 6 Pd at 2.74 Å and 6 In at 3.27 Å. In2 has 5 Pd (1 at 2.73, 1 at 2.77 and 3 at 2.86 Å) and 6 In (3 at 3.06 and 3 at 3.27 Å).", "Formation energy: −0.502 eV per atom, from fcc Pd (space group Fm-3m) and tetragonal In (space group I4/mmm).", "Magnetism: no moments. No lower state came from starting with parallel spins.", "Band gap (PBEsol): none, so it is a metal. The density of states at the Fermi level, averaged over about 0.1 eV, is 0.28 per eV per atom."]}, "run_times": {"this_calculation": ["PBEsol single point, 5 runs (5 atoms): from 4 s (100 k-points, spin-polarised) to 6 s (972 k-points) on 4 vCPUs (AMD EPYC), summing to 24 s.", "PBEsol relaxation, 2 runs (5 atoms): 6 s (448 k-points, 5 steps) and 9 s (972 k-points, 4 steps) on 4 vCPUs (AMD EPYC).", "PBEsol single point with band energies (5 atoms, 525 k-points, bands at 231 k-points): 10 s on 4 vCPUs (AMD EPYC).", "Together these used 3.3 vCPU-minutes."]}}